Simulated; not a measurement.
{"formula": "Pt", "space_group": "Fm-3m", "property": "sound speeds, the Debye temperature, and rough estimates of the thermal conductivity", "method": {"name": "Christoffel's equation for sound, starting from the crystal as relaxed in r²SCAN+D3", "program": "dft", "run_in": "r²SCAN+D3", "by_quantity": ["Debye temperature, longitudinal speed of sound, transverse speed of sound: r²SCAN+D3, from the elastic constants"], "in_general": "The elastic constants, from strained cells in the ground state's own method, give the speeds and the Debye temperature. Cahill's model gives the conductivity of a glass, and Slack's formula a rough one for the crystal, with no scattering calculated and the anharmonicity guessed from Poisson's ratio. In our test on 51 measured crystals, with r²SCAN's elastic constants, Slack's was typically off by a factor of 2.6, either way. The ground state's own program gives the stresses. Our own scripts fit the elastic constants to them, and apply the published formulas."}, "values": {"longitudinal_sound_speed_of_a_polycrystal_in_km/s": 4.09, "shear_sound_speed_of_a_polycrystal_in_km/s": 1.61, "Debye_mean_of_the_sound_speeds_in_km/s": 1.82, "highest_sound_speed_in_any_direction_in_km/s": 4.14, "lowest_sound_speed_in_any_direction_in_km/s": 1.48, "acoustic_impedance_of_a_polycrystal_in_MRayl": 87.9, "Debye_temperature_from_the_elastic_constants_in_K": 219, "least_lattice_thermal_conductivity_at_300_K_by_Cahill's_model_in_W/(m_K)": 0.62, "lattice_thermal_conductivity_at_300_K_by_Slack's_formula_in_W/(m_K)": null}, "structure": {"cell": {"a": 3.922}, "sites": [["Pt", "4a", 0, 0, 0]], "relaxed_in": "r²SCAN+D3", "starting_structure": "a measured one from the Crystallography Open Database"}, "notes_on_the_results": {"notes": ["Sound, from the elastic constants by the DFT code's r²SCAN+D3: in a polycrystal 4.09 km/s lengthwise and 1.61 in shear, from a bulk modulus of 286 GPa, a shear modulus of 55.5 GPa and a density of 21.48 g/cm³. Its acoustic impedance is 87.9 MRayl.", "The three waves' speeds in km/s are 4.03, 1.70 and 1.70 along a. Over all directions they range from 1.48 to 4.14.", "Debye temperature: 219 K, from a mean speed of 1.82 km/s, which is over the single crystal's directions and weights the slowest waves most.", "Cahill's model gives 0.62 W/(m K) at 300 K for the conductivity that its lattice would have as a glass, which is roughly the least that it could have.", "In r²SCAN+D3 it is a metal, whose electrons carry and scatter heat, so Slack's estimate is left out."]}, "run_times": {"this_calculation": ["r²SCAN+D3 relaxation in a fixed cell for the elastic constants, 2 runs (1 atom, 29×29×29 k-mesh, 1 step): 6 to 22 s each on 16 vCPUs."]}}